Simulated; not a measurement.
{"formula": "PbYAgS3", "space_group": "C2/m", "property": "refractive index and optical absorption", "method": {"name": "r²SCAN by independent particles, moved to HSE06's gap, without excitons, local fields, phonons or spin–orbit coupling", "program": "dft", "known_error": "In our tests on 54 crystals with direct gaps over 1.2 eV, it missed the refractive index measured below the gap by 3% on average, while Abbe numbers were about a quarter too high, and absorption near the edge was often only half the measured."}, "notes": ["If p, d or f levels of Pb form a band edge, spin–orbit coupling mixes them, which can brighten a weak or forbidden transition, though not one that parity forbids, and can shrink the spread between polarisations.", "The onsets share the error of HSE06's gap. In our tests on 56 compounds of Tl, Pb or Bi, HSE06 without spin–orbit coupling missed the measured gap by 0.5 eV on average, and was usually too wide.", "Coordinates of k are in the reciprocal axes of the conventional cell.", "The remaining notes are on the crystal's structure and ground state.", "r²SCAN puts Cu's and Ag's filled d levels too high, so such a compound's gap is typically 0.6 to 1.1 eV too narrow, and can close.", "With spin–orbit coupling a gap in r²SCAN is usually too narrow, so it needn't be nearer the real one than the gap without."], "caution": "Some of these results are doubtful; see the notes after them.", "structure": {"cell": {"a": 17.318, "b": 3.947, "c": 8.381, "beta": 103.88}, "sites": [["Ag", "4i", 0.0217, 0, 0.7124], ["Pb", "4i", 0.3667, 0, 0.9282], ["Y", "4i", 0.3358, 0, 0.4132], ["S", "2a", 0, 0, 0], ["S", "2d", 0, 0.5, 0.5], ["S", "4i", 0.1723, 0, 0.3607], ["S", "4i", 0.1802, 0, 0.8185]], "relaxed_in": "r²SCAN", "starting_structure": "a calculated one from the Open Quantum Materials Database"}, "values": {"refractive_index_at_long_wavelengths": 2.81, "electronic_permittivity": 7.92, "refractive_index_at_589_nm": 3.13, "refractive_index_at_589_nm_by_polarisation": {"at 3° from c": 2.96, "along b": 3.1, "nearly perpendicular to the bc plane": 3.32}, "birefringence_at_long_wavelengths": 0.184, "birefringence_at_589_nm": 0.36, "abbe_number": null, "onset_of_direct_absorption_at_1_per_μm_eV": 2.3, "onset_above_band_gap_eV": 0.32, "onset_of_direct_absorption_at_10_per_μm_eV": 3.02, "direct_absorption_at_589_nm_per_μm": 0.36, "efficiency_of_an_ideal_solar_cell_0.5_μm_thick_by_direct_absorption_percent": 15.3}, "ground_state": {"method": "r²SCAN", "program": "dft", "energy_above_hull_meV_per_atom": 23, "magnetic_order": "none"}, "notes_on_the_results": {"notes": ["Every transition is moved up by 0.55 eV, which makes the least direct gap 2.00 eV, as in HSE06. That is also its band gap, to within 0.02 eV.", "The transition across r²SCAN's least direct gap, at the zone-boundary point k = (1, 0, 0), is weak: its Kane energy 2|p|²/m is 0.55 eV, as a mean over polarisations. The first transition at that point whose mean Kane energy is 1 eV or more lies 0.28 eV higher.", "Some polarisation reaches 1 per μm at 2.09 eV, and at 2.73 eV all of them do, a spread of 0.64 eV. The first polarisation lies along b and the last nearly perpendicular to the ab plane, 90° apart.", "Up to 9 eV, the mean ε₂, smoothed by 0.1 eV, has a peak of 14 at 4.7 eV.", "Light of 589 nm lies above the direct gap, so the index there is the real part of a complex one, which we haven't tested and which can change fast with the wavelength. The mean index rises by 0.2757 from 656 to 486 nm, for an Abbe number of 7.7, which doesn't count, since the crystal absorbs at or near those wavelengths.", "Sunlight (AM1.5G) offers 15.1 mA/cm² above the band gap of 1.98 eV, of which a film 500 nm thick on a mirror, with no reflection at its front, absorbs 10.0. With only the radiative loss of a perfect absorber with that gap, a film's efficiency would be 15.3%.", "Spin–orbit coupling, which is left out, narrows the least direct gap by 0.22 eV, and may move the onsets by as much. The absorption at 589 nm could then be much stronger."]}, "run_times": {"this_property": ["HSE06 single point with band energies (12 atoms, 64 k-points, bands at 4 k-points): 22 s on 16 vCPUs (Intel Xeon).", "r²SCAN single point with independent-particle optics (12 atoms, 80 k-points, 124 bands, k·p interpolation between the k-points): 1.8 min on 4 vCPUs (Intel Xeon).", "r²SCAN single point with independent-particle optics (12 atoms, 80 k-points, 1 k-point for the optics, 28 empty bands): 38 s on 4 vCPUs (Intel Xeon).", "Together these used 16 vCPU-minutes."]}}